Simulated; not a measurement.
{"formula": "Sc3Sb2Te", "space_group": "Immm", "property": "surface energy and work function", "of": {"face": "(0 1 0)", "termination": "Sc3Sb2Te, with Sc3Sb2Te at 2.93 Å beneath it as cut"}, "method": {"name": "r²SCAN+rVV10 on a slab", "program": "dft", "known_error": "In our r²SCAN tests, work functions were 0.2 eV too low on average and up to 0.7 (37 faces of 16 crystals), and five elements' mean surface energies within 21% of measurement; compounds' are untested."}, "notes": ["The surface stress is rough: in our test on one face of a metal, it went from 0.8 to 1.9 N/m with the mesh and the thickness.", "The cut breaks 7.8 Sc–Sb (2.93 Å) and 3.9 Sc–Te (2.93 Å) bonds per nm², for the two new faces together.", "The slab is bare and stoichiometric. A learned potential (PET-OMat) chose its cut and starting positions, from which r²SCAN+rVV10 relaxed it. A reconstruction may have been missed, and no other thickness was tried.", "The values leave out spin–orbit coupling."], "caution": "The crystal's structure or ground state is in some doubt; see the notes after the results.", "structure": {"cell": {"a": 4.144, "b": 5.854, "c": 12.445}, "sites": [["Sc", "2a", 0, 0, 0], ["Sc", "4i", 0, 0, 0.3267], ["Sb", "4j", 0.5, 0, 0.1648], ["Te", "2d", 0.5, 0, 0.5]], "relaxed_in": "r²SCAN+rVV10", "starting_structure": "a calculated one from the Alexandria database", "slab": {"atoms": 30, "thickness_A": 14.6, "surface_cell": {"a": 4.14, "b": 12.44, "gamma": 90.0}}}, "values": {"surface_energy_J_per_m2": 0.68, "work_function_eV": 3.63, "tensile_surface_stress_averaged_over_directions_N_per_m": 1.4, "outer_atoms_move_out_from_slab_middle_A": {"Sb": 0.14, "Sc": -0.17, "Te": 0.18}}, "ground_state": {"method": "r²SCAN+rVV10", "program": "dft", "energy_above_hull_meV_per_atom": 14, "magnetic_order": "none"}, "notes_on_the_results": {"notes": ["The remaining notes are on the crystal's structure and ground state.", "The crystal lies 14 meV per atom above another structure of this formula, one built by analogy with a form of Sc₃P₂Te, in space group P6_3/mmc."]}, "run_times": {"this_property": ["The learned potential PET-OMat, first guess at the structure, which DFT may not use (6 atoms): 6 s on 4 vCPUs (Intel Xeon).", "The learned potential PET-OMat, screening and relaxations of candidate slabs, 3 runs (at most 112 atoms): from 27 s (1 face) to 95 s (14 faces) on 16 vCPUs, summing to 2.6 min.", "r²SCAN+rVV10 relaxation in a fixed cell, 2 runs (cell with vacuum, 4 steps): 20 s (30 atoms, 27 k-points) and 42 s (36 atoms, 35 k-points) on 16 vCPUs (AMD EPYC).", "r²SCAN+rVV10 single point, 2 runs: 69 s (6 atoms, 1,610 k-points) and 3.5 min (30 atoms, 70 k-points, cell with vacuum) on 4 vCPUs (Intel Xeon Platinum 8488C).", "r²SCAN+rVV10 single point (36 atoms, 70 k-points, cell with vacuum): 45 s on 16 vCPUs (AMD EPYC).", "r²SCAN+rVV10 single point (12 atoms, 770 k-points): 5 s on one H100 GPU.", "r²SCAN+rVV10 relaxation in a fixed cell (36 atoms, 30 k-points, cell with vacuum, 5 steps): 2.0 min on 16 vCPUs (Intel Xeon).", "r²SCAN+rVV10 single point, 2 runs: 28 s (12 atoms, 728 k-points) and 3.0 min (36 atoms, 56 k-points, cell with vacuum) on 16 vCPUs.", "Together these used 3.0 vCPU-hours and 5 s of an H100.", "These runs were for 3 cuts of its faces together."]}}